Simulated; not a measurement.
{"material": "amorphous Hf₂Y₂O₇ on InP", "family": "amorphous insulators on silicon, germanium and other cubic channels", "design": {"channel": "InP", "host": "Hf", "guest": "Y", "share": 0.5, "nitrogen": 0}, "what": "one periodic stack of amorphous Hf₂Y₂O₇ and InP(001), with two interfaces", "formula": "Hf24In48Y24O96P40", "method": "A stack is periodic, with two abrupt interfaces on InP(001), and has no native oxide, interlayer, hydrogen or fixed charge. Both of the channel's faces end in In. The insulator has just enough extra anions to take the electrons of the faces' cut bonds. The insulator was melted and quenched between the faces by the learned potential PET-MAD, with every mass set to 25 u, under restraints that keep the channel whole, its back bonds free of anions, the anions apart and the film unpolarised. Then r²SCAN relaxed it for up to about eight steps at one k-point, with the channel's inner planes held, and lined up the two sides by the potentials at their atoms. The insulator's edges are medians over 6 cells of the glass alone, which PET-MAD quenched and r²SCAN relaxed. They are from PBE0 with 1/ε∞ of exact exchange, in one snapshot of PET-MAD's zero-point and 300 K vibrations. The channel's edges are HSE06's at r²SCAN's lattice, with the valence edge raised as spin–orbit coupling raises r²SCAN's. The code is our DFT code, but for the channel's lattice and spin–orbit shift and the glass's ε∞, which are VASP's.", "check_against_measurements": {"summary": "This method failed its check, against internal photoemission from one group on 12 channels and photoemission from seven groups on silicon. Between channels, a change in the insulator's conduction edge over the channel's valence edge was 0.68 eV off (root mean square), where 0.5 was allowed and predicting no change gives 0.70. A change of insulator was 0.69 eV off for electrons, against 0.64, and 0.87 for holes, against 0.92. Without silica, both were about twice as far off as predicting no change. Against internal photoemission, the conduction edges of insulators other than silica lay 0.5 eV too low on silicon, on average, and 0.5 eV too high on germanium. Barriers for holes were 0.7 eV too high on average, and Al₂O₃'s and HfO₂'s on silicon 0.9 to 2.3 eV too high. Nine of the alloy channels weren't compared, SiGe among them. The channel's gap, which the barrier for electrons subtracts, is unchecked, as are the density, the permittivity and the bonds.", "properties": {}}, "caveats": ["The potential feels no long-range field, and it sets where the ions near the interface end up, and so the interface's dipole. Melting eight pairs again in r²SCAN moved their mean barriers by up to 0.7 eV, and the standard errors leave that out.", "A stack has a gap if r²SCAN gives it over 0.3 eV at its one k-point. The others are averaged in, and the mean is unsound if they are the majority.", "By our own rule, a cell is partly crystallised if its cations' strongest Bragg peak is over half a perfect crystal's. Glassy ones have 0.15 to 0.4 of it, and some lie between.", "The hybrid's gaps of these glasses can miss those of real films by about 2 eV either way. Silica's is 9.9 eV against a measured 8.9 (Afanas'ev and Stesmans, 2000)."], "this_stack": {"electron_barrier_ev": 2.947, "hole_barrier_ev": 1.908, "r2scan_gap_at_one_k_point_ev": 1.75}, "mean_of_all_stacks": {"electron_barrier_ev": 2.709, "hole_barrier_ev": 2.146, "percent_with_a_gap": 100.0}, "partly_crystallised": false, "strongest_bragg_peak_of_the_cations": 0.241, "mean_atom_of_the_channel_faces": {"bonds_to_insulator_anions": 2.375, "bonds_to_insulator_cations": 0.062, "bonds_along_the_face": 0.0, "share_with_under_four_bonds": 0.0}, "largest_force_left_ev_angstrom": 0.14, "quench_ps": 13.8, "structure_from_learned_potential": {"lattice_angstrom": [[11.81, 0.0, 0.0], [0.0, 11.81, 0.0], [0.0, 0.0, 31.051]], "sites_fractional": [["In", 0.9707, 0.9575, 0.4846], ["In", 0.2764, 0.2603, 0.4725], ["In", 0.9874, 0.4917, 0.4686], ["In", 0.2667, 0.7597, 0.4781], ["In", 0.4996, 0.9926, 0.4906], ["In", 0.7597, 0.2732, 0.4668], ["In", 0.5448, 0.5424, 0.4922], ["In", 0.7572, 0.7461, 0.4603], ["P", 0.134, 0.377, 0.4292], ["P", 0.388, 0.1164, 0.4306], ["P", 0.1231, 0.872, 0.4316], ["P", 0.3888, 0.6245, 0.4343], ["P", 0.616, 0.3937, 0.4289], ["P", 0.8813, 0.1169, 0.4335], ["P", 0.6163, 0.8837, 0.4294], ["P", 0.8819, 0.6212, 0.4174], ["In", 0.0026, 0.247, 0.3822], ["In", 0.2505, 0.0003, 0.3824], ["In", 0.0083, 0.7564, 0.3779], ["In", 0.2588, 0.5077, 0.382], ["In", 0.5024, 0.2531, 0.3818], ["In", 0.75, 0.0026, 0.3819], ["In", 0.4988, 0.7512, 0.3814], ["In", 0.7447, 0.4966, 0.3776], ["P", 0.125, 0.125, 0.3328], ["P", 0.375, 0.375, 0.3328], ["P", 0.125, 0.625, 0.3328], ["P", 0.375, 0.875, 0.3328], ["P", 0.625, 0.125, 0.3328], ["P", 0.875, 0.375, 0.3328], ["P", 0.625, 0.625, 0.3328], ["P", 0.875, 0.875, 0.3328], ["In", 0.0, 0.0, 0.2853], ["In", 0.25, 0.25, 0.2853], ["In", 0.0, 0.5, 0.2853], ["In", 0.25, 0.75, 0.2853], ["In", 0.5, 0.0, 0.2853], ["In", 0.75, 0.25, 0.2853], ["In", 0.5, 0.5, 0.2853], ["In", 0.75, 0.75, 0.2853], ["P", 0.125, 0.375, 0.2377], ["P", 0.375, 0.125, 0.2377], ["P", 0.125, 0.875, 0.2377], ["P", 0.375, 0.625, 0.2377], ["P", 0.625, 0.375, 0.2377], ["P", 0.875, 0.125, 0.2377], ["P", 0.625, 0.875, 0.2377], ["P", 0.875, 0.625, 0.2377], ["In", 0.0, 0.25, 0.1902], ["In", 0.25, 0.0, 0.1902], ["In", 0.0, 0.75, 0.1902], ["In", 0.25, 0.5, 0.1902], ["In", 0.5, 0.25, 0.1902], ["In", 0.75, 0.0, 0.1902], ["In", 0.5, 0.75, 0.1902], ["In", 0.75, 0.5, 0.1902], ["P", 0.125, 0.125, 0.1426], ["P", 0.375, 0.375, 0.1426], ["P", 0.125, 0.625, 0.1426], ["P", 0.375, 0.875, 0.1426], ["P", 0.625, 0.125, 0.1426], ["P", 0.875, 0.375, 0.1426], ["P", 0.625, 0.625, 0.1426], ["P", 0.875, 0.875, 0.1426], ["In", 0.9934, 0.0053, 0.0965], ["In", 0.2528, 0.2463, 0.0962], ["In", 0.9963, 0.5045, 0.0942], ["In", 0.2504, 0.7498, 0.0949], ["In", 0.5034, 0.9975, 0.0916], ["In", 0.7451, 0.2516, 0.0937], ["In", 0.4959, 0.5013, 0.0923], ["In", 0.7513, 0.7513, 0.0923], ["P", 0.1306, 0.3761, 0.0511], ["P", 0.3651, 0.1178, 0.0434], ["P", 0.1083, 0.8657, 0.051], ["P", 0.3661, 0.6277, 0.0429], ["P", 0.6109, 0.3664, 0.0428], ["P", 0.8835, 0.1382, 0.0485], ["P", 0.6314, 0.8779, 0.0389], ["P", 0.881, 0.6327, 0.0423], ["In", 0.0144, 0.2702, 0.9949], ["In", 0.2098, 0.0022, 0.0034], ["In", 0.9918, 0.777, 0.9866], ["In", 0.2252, 0.5046, 0.9945], ["In", 0.4511, 0.271, 0.994], ["In", 0.7747, 0.0119, 0.9963], ["In", 0.5173, 0.7251, 0.9967], ["In", 0.7496, 0.4985, 0.0021], ["O", 0.0955, 0.7789, 0.8428], ["O", 0.4422, 0.7262, 0.6546], ["O", 0.2233, 0.9805, 0.686], ["O", 0.1975, 0.4549, 0.6878], ["O", 0.2912, 0.5557, 0.8482], ["O", 0.8681, 0.6692, 0.8013], ["Hf", 0.8492, 0.7902, 0.7489], ["Hf", 0.5994, 0.7739, 0.6592], ["Y", 0.707, 0.2936, 0.749], ["O", 0.131, 0.8864, 0.9517], ["O", 0.8327, 0.9319, 0.7107], ["O", 0.1569, 0.1041, 0.6017], ["O", 0.6858, 0.6475, 0.5088], ["Hf", 0.0859, 0.2384, 0.5714], ["O", 0.6863, 0.1315, 0.9558], ["O", 0.1678, 0.9833, 0.8774], ["O", 0.9701, 0.5921, 0.5212], ["Hf", 0.9553, 0.4971, 0.9233], ["O", 0.86, 0.3673, 0.9745], ["Hf", 0.0222, 0.0157, 0.9238], ["O", 0.3534, 0.3988, 0.9646], ["O", 0.3324, 0.7295, 0.7959], ["Hf", 0.6172, 0.3795, 0.851], ["O", 0.7366, 0.8713, 0.792], ["O", 0.5481, 0.8943, 0.7077], ["Y", 0.5401, 0.5345, 0.6058], ["O", 0.0529, 0.2792, 0.637], ["O", 0.4906, 0.4233, 0.8097], ["Y", 0.931, 0.091, 0.7309], ["O", 0.0132, 0.8608, 0.7666], ["Y", 0.4817, 0.2871, 0.6648], ["O", 0.5212, 0.2852, 0.735], ["O", 0.7629, 0.3297, 0.8174], ["O", 0.6079, 0.9942, 0.8865], ["O", 0.147, 0.121, 0.9598], ["O", 0.9895, 0.3742, 0.804], ["Hf", 0.3515, 0.986, 0.8217], ["O", 0.7943, 0.1515, 0.8713], ["Hf", 0.5167, 0.0305, 0.5975], ["O", 0.2646, 0.6116, 0.9354], ["O", 0.4361, 0.373, 0.5941], ["O", 0.1, 0.1914, 0.7262], ["Y", 0.3812, 0.7496, 0.5836], ["O", 0.9399, 0.1674, 0.5605], ["Hf", 0.849, 0.4997, 0.8116], ["O", 0.5195, 0.9318, 0.814], ["Y", 0.0712, 0.3678, 0.7358], ["O", 0.8361, 0.8485, 0.5061], ["O", 0.6933, 0.7226, 0.7202], ["Y", 0.905, 0.7401, 0.8692], ["Hf", 0.6477, 0.6137, 0.9098], ["O", 0.0378, 0.5992, 0.6166], ["O", 0.9898, 0.5399, 0.8613], ["O", 0.3893, 0.3597, 0.5083], ["O", 0.8361, 0.4356, 0.6082], ["O", 0.9037, 0.3477, 0.8907], ["Y", 0.7586, 0.1323, 0.5705], ["O", 0.9511, 0.0867, 0.8015], ["O", 0.7156, 0.7574, 0.8877], ["Hf", 0.9251, 0.2296, 0.8413], ["Hf", 0.0986, 0.4546, 0.637], ["O", 0.8323, 0.7044, 0.5858], ["Hf", 0.4318, 0.5935, 0.8119], ["O", 0.2116, 0.929, 0.7931], ["O", 0.0777, 0.934, 0.5374], ["O", 0.508, 0.5057, 0.8885], ["Hf", 0.8036, 0.2494, 0.9306], ["O", 0.1405, 0.4014, 0.5735], ["O", 0.3609, 0.8852, 0.5112], ["Y", 0.2134, 0.7906, 0.8987], ["Y", 0.5728, 0.7964, 0.7686], ["O", 0.0826, 0.4334, 0.9579], ["Hf", 0.1721, 0.7391, 0.7802], ["Hf", 0.0603, 0.957, 0.8249], ["Y", 0.0811, 0.8483, 0.6877], ["O", 0.7242, 0.1098, 0.7529], ["O", 0.4783, 0.4796, 0.6717], ["O", 0.3371, 0.1404, 0.8452], ["Hf", 0.5442, 0.8387, 0.8764], ["O", 0.9066, 0.9244, 0.9642], ["O", 0.0641, 0.8355, 0.6191], ["Y", 0.2577, 0.0192, 0.5489], ["O", 0.2059, 0.7308, 0.7164], ["Hf", 0.5195, 0.2867, 0.5461], ["Y", 0.3293, 0.5961, 0.6871], ["Y", 0.3965, 0.2579, 0.7882], ["Y", 0.3932, 0.0154, 0.7031], ["O", 0.3741, 0.872, 0.8753], ["Hf", 0.727, 0.8281, 0.5641], ["O", 0.8612, 0.392, 0.4973], ["O", 0.9978, 0.6776, 0.9301], ["O", 0.8838, 0.2699, 0.7203], ["O", 0.9635, 0.4532, 0.6793], ["Y", 0.2992, 0.488, 0.5556], ["O", 0.517, 0.7424, 0.9287], ["O", 0.0151, 0.0319, 0.6709], ["O", 0.9305, 0.1501, 0.9503], ["O", 0.3227, 0.1915, 0.6765], ["O", 0.375, 0.9402, 0.5997], ["O", 0.7194, 0.5221, 0.8546], ["Y", 0.69, 0.0295, 0.6867], ["O", 0.4264, 0.1815, 0.9336], ["O", 0.5225, 0.0903, 0.6606], ["Hf", 0.5719, 0.1514, 0.905], ["O", 0.3017, 0.5844, 0.6155], ["O", 0.7979, 0.5558, 0.934], ["Y", 0.6238, 0.5338, 0.7134], ["O", 0.5824, 0.7425, 0.5899], ["O", 0.5439, 0.7011, 0.8347], ["O", 0.4306, 0.1142, 0.5429], ["O", 0.5871, 0.1947, 0.5954], ["O", 0.0505, 0.1606, 0.875], ["O", 0.8236, 0.96, 0.5799], ["O", 0.647, 0.92, 0.6275], ["O", 0.7635, 0.4839, 0.7567], ["O", 0.7977, 0.1594, 0.642], ["Y", 0.2329, 0.1853, 0.8988], ["O", 0.6114, 0.9679, 0.5452], ["Y", 0.0435, 0.7209, 0.5638], ["Hf", 0.3423, 0.484, 0.907], ["O", 0.6928, 0.3623, 0.6801], ["O", 0.9457, 0.9265, 0.8737], ["Y", 0.8067, 0.5204, 0.5463], ["O", 0.9362, 0.7195, 0.6998], ["O", 0.1262, 0.5754, 0.7833], ["O", 0.2309, 0.3683, 0.8817], ["O", 0.1845, 0.1835, 0.5218], ["O", 0.6726, 0.6115, 0.6504], ["O", 0.5649, 0.2098, 0.8412], ["Hf", 0.1492, 0.4594, 0.8289], ["Hf", 0.163, 0.1346, 0.671], ["O", 0.6149, 0.5903, 0.9747], ["O", 0.6447, 0.3143, 0.911], ["O", 0.2251, 0.3589, 0.7867], ["O", 0.6188, 0.4368, 0.546], ["Hf", 0.8456, 0.3202, 0.6576], ["O", 0.483, 0.6162, 0.7498], ["O", 0.6598, 0.2089, 0.5156], ["Y", 0.8721, 0.6106, 0.6499], ["Y", 0.9908, 0.9944, 0.6023], ["Y", 0.696, 0.0367, 0.8185], ["O", 0.3916, 0.0767, 0.7672], ["O", 0.2215, 0.6885, 0.538], ["O", 0.4453, 0.5993, 0.545]]}, "structure_after_r2scan": {"lattice_angstrom": [[11.81, 0.0, 0.0], [0.0, 11.81, 0.0], [0.0, 0.0, 31.051]], "sites_fractional": [["In", 0.9741, 0.9552, 0.4864], ["In", 0.2778, 0.2555, 0.4738], ["In", 0.99, 0.4887, 0.4697], ["In", 0.2678, 0.7573, 0.4792], ["In", 0.5049, 0.9931, 0.4925], ["In", 0.7615, 0.2718, 0.4685], ["In", 0.5466, 0.5385, 0.4945], ["In", 0.759, 0.7423, 0.4601], ["P", 0.1365, 0.3742, 0.43], ["P", 0.391, 0.1134, 0.4316], ["P", 0.1245, 0.8708, 0.4327], ["P", 0.3912, 0.6219, 0.4358], ["P", 0.6173, 0.3918, 0.43], ["P", 0.883, 0.1152, 0.4348], ["P", 0.6179, 0.882, 0.4304], ["P", 0.8841, 0.6175, 0.4176], ["In", 0.0021, 0.2461, 0.383], ["In", 0.2513, 0.0003, 0.383], ["In", 0.0083, 0.756, 0.3785], ["In", 0.2589, 0.5068, 0.3827], ["In", 0.5024, 0.2525, 0.3824], ["In", 0.7507, 0.0026, 0.3827], ["In", 0.4988, 0.7509, 0.3821], ["In", 0.7441, 0.4955, 0.3779], ["P", 0.125, 0.125, 0.3328], ["P", 0.375, 0.375, 0.3328], ["P", 0.125, 0.625, 0.3328], ["P", 0.375, 0.875, 0.3328], ["P", 0.625, 0.125, 0.3328], ["P", 0.875, 0.375, 0.3328], ["P", 0.625, 0.625, 0.3328], ["P", 0.875, 0.875, 0.3328], ["In", 0.0, 0.0, 0.2853], ["In", 0.25, 0.25, 0.2853], ["In", 0.0, 0.5, 0.2853], ["In", 0.25, 0.75, 0.2853], ["In", 0.5, 0.0, 0.2853], ["In", 0.75, 0.25, 0.2853], ["In", 0.5, 0.5, 0.2853], ["In", 0.75, 0.75, 0.2853], ["P", 0.125, 0.375, 0.2377], ["P", 0.375, 0.125, 0.2377], ["P", 0.125, 0.875, 0.2377], ["P", 0.375, 0.625, 0.2377], ["P", 0.625, 0.375, 0.2377], ["P", 0.875, 0.125, 0.2377], ["P", 0.625, 0.875, 0.2377], ["P", 0.875, 0.625, 0.2377], ["In", 0.0, 0.25, 0.1902], ["In", 0.25, 0.0, 0.1902], ["In", 0.0, 0.75, 0.1902], ["In", 0.25, 0.5, 0.1902], ["In", 0.5, 0.25, 0.1902], ["In", 0.75, 0.0, 0.1902], ["In", 0.5, 0.75, 0.1902], ["In", 0.75, 0.5, 0.1902], ["P", 0.125, 0.125, 0.1426], ["P", 0.375, 0.375, 0.1426], ["P", 0.125, 0.625, 0.1426], ["P", 0.375, 0.875, 0.1426], ["P", 0.625, 0.125, 0.1426], ["P", 0.875, 0.375, 0.1426], ["P", 0.625, 0.625, 0.1426], ["P", 0.875, 0.875, 0.1426], ["In", 0.9943, 0.0044, 0.0952], ["In", 0.2517, 0.2469, 0.096], ["In", 0.9972, 0.5043, 0.0946], ["In", 0.2499, 0.7515, 0.0937], ["In", 0.503, 0.9962, 0.0915], ["In", 0.7449, 0.2516, 0.0944], ["In", 0.4934, 0.503, 0.0928], ["In", 0.7487, 0.7535, 0.0924], ["P", 0.1252, 0.3743, 0.0514], ["P", 0.3655, 0.1186, 0.0444], ["P", 0.112, 0.87, 0.0471], ["P", 0.3659, 0.6263, 0.0424], ["P", 0.6081, 0.3656, 0.0449], ["P", 0.8812, 0.1395, 0.049], ["P", 0.6302, 0.8764, 0.0386], ["P", 0.8778, 0.631, 0.0432], ["In", 0.0093, 0.2689, 0.9935], ["In", 0.21, 0.0158, 0.0006], ["In", 0.9782, 0.7759, 0.9905], ["In", 0.2223, 0.4993, 0.9952], ["In", 0.4555, 0.2689, 0.9953], ["In", 0.7662, 0.0195, 0.9958], ["In", 0.5223, 0.7169, 0.9959], ["In", 0.7454, 0.4946, 0.0042], ["O", 0.1047, 0.7775, 0.8418], ["O", 0.4435, 0.6996, 0.6473], ["O", 0.2249, 0.977, 0.6866], ["O", 0.194, 0.4462, 0.6935], ["O", 0.2965, 0.5527, 0.8501], ["O", 0.873, 0.6724, 0.8035], ["Hf", 0.8424, 0.7922, 0.7486], ["Hf", 0.5938, 0.7724, 0.6596], ["Y", 0.7104, 0.2897, 0.7503], ["O", 0.1511, 0.9301, 0.9421], ["O", 0.8226, 0.9291, 0.7092], ["O", 0.1577, 0.0956, 0.6019], ["O", 0.6873, 0.6487, 0.5104], ["Hf", 0.0862, 0.231, 0.5716], ["O", 0.6656, 0.1317, 0.9572], ["O", 0.1879, 0.0294, 0.8552], ["O", 0.9731, 0.5925, 0.5214], ["Hf", 0.944, 0.4803, 0.922], ["O", 0.8418, 0.3705, 0.9704], ["Hf", 0.008, 0.0252, 0.9256], ["O", 0.3616, 0.4044, 0.9677], ["O", 0.3528, 0.7192, 0.7965], ["Hf", 0.627, 0.3762, 0.8496], ["O", 0.7286, 0.8714, 0.7913], ["O", 0.527, 0.8805, 0.7076], ["Y", 0.5485, 0.5308, 0.6081], ["O", 0.0628, 0.2742, 0.6369], ["O", 0.506, 0.4182, 0.8077], ["Y", 0.9319, 0.0814, 0.7331], ["O", 0.9978, 0.8821, 0.7631], ["Y", 0.4808, 0.2821, 0.6651], ["O", 0.5242, 0.2684, 0.7345], ["O", 0.7727, 0.3288, 0.8173], ["O", 0.5945, 0.9988, 0.8877], ["O", 0.1306, 0.144, 0.9643], ["O", 0.9959, 0.3723, 0.8068], ["Hf", 0.3389, 0.9845, 0.8247], ["O", 0.7945, 0.1452, 0.8714], ["Hf", 0.5174, 0.0282, 0.5998], ["O", 0.2649, 0.6076, 0.9377], ["O", 0.4405, 0.3699, 0.5955], ["O", 0.0993, 0.1854, 0.7266], ["Y", 0.3955, 0.7556, 0.578], ["O", 0.9404, 0.1589, 0.561], ["Hf", 0.8569, 0.5029, 0.8119], ["O", 0.5098, 0.9278, 0.8154], ["Y", 0.0677, 0.362, 0.7361], ["O", 0.8363, 0.8477, 0.5056], ["O", 0.6885, 0.7242, 0.7207], ["Y", 0.9087, 0.7378, 0.8737], ["Hf", 0.656, 0.6261, 0.9056], ["O", 0.0337, 0.5879, 0.6153], ["O", 0.994, 0.5385, 0.8643], ["O", 0.3908, 0.3538, 0.51], ["O", 0.8274, 0.432, 0.609], ["O", 0.8859, 0.3452, 0.8908], ["Y", 0.7597, 0.1254, 0.5716], ["O", 0.9648, 0.092, 0.8037], ["O", 0.7201, 0.772, 0.8882], ["Hf", 0.9259, 0.2271, 0.8423], ["Hf", 0.1123, 0.4519, 0.6364], ["O", 0.8358, 0.7005, 0.5858], ["Hf", 0.4461, 0.583, 0.8176], ["O", 0.2167, 0.9068, 0.7874], ["O", 0.0801, 0.924, 0.5391], ["O", 0.5079, 0.5082, 0.885], ["Hf", 0.7809, 0.2384, 0.9293], ["O", 0.1393, 0.3927, 0.571], ["O", 0.3685, 0.8779, 0.5135], ["Y", 0.1986, 0.7716, 0.9049], ["Y", 0.5635, 0.7907, 0.7698], ["O", 0.0731, 0.4333, 0.9592], ["Hf", 0.1951, 0.7277, 0.7824], ["Hf", 0.0657, 0.9495, 0.8203], ["Y", 0.085, 0.8434, 0.6909], ["O", 0.7293, 0.1065, 0.7545], ["O", 0.4811, 0.4747, 0.6738], ["O", 0.3837, 0.1342, 0.8584], ["Hf", 0.5304, 0.843, 0.8773], ["O", 0.9037, 0.9267, 0.9664], ["O", 0.0624, 0.8253, 0.6223], ["Y", 0.2594, 0.0145, 0.5496], ["O", 0.2115, 0.7211, 0.7182], ["Hf", 0.5218, 0.2822, 0.5474], ["Y", 0.3257, 0.5808, 0.6872], ["Y", 0.4085, 0.2547, 0.7892], ["Y", 0.389, 0.018, 0.707], ["O", 0.3611, 0.8669, 0.8775], ["Hf", 0.733, 0.8219, 0.5624], ["O", 0.8633, 0.3905, 0.4987], ["O", 0.0288, 0.7136, 0.9312], ["O", 0.8851, 0.2649, 0.7212], ["O", 0.966, 0.4472, 0.6786], ["Y", 0.3009, 0.4779, 0.5575], ["O", 0.5185, 0.7422, 0.9292], ["O", 0.0151, 0.0252, 0.672], ["O", 0.9066, 0.1467, 0.9541], ["O", 0.3202, 0.1905, 0.6769], ["O", 0.3772, 0.9369, 0.6004], ["O", 0.7247, 0.5218, 0.8546], ["Y", 0.6908, 0.0356, 0.6864], ["O", 0.4076, 0.1801, 0.9394], ["O", 0.5182, 0.0872, 0.6627], ["Hf", 0.5319, 0.1511, 0.8973], ["O", 0.2654, 0.5429, 0.6215], ["O", 0.8201, 0.5925, 0.928], ["Y", 0.6301, 0.5336, 0.7147], ["O", 0.5882, 0.746, 0.5886], ["O", 0.5523, 0.6993, 0.84], ["O", 0.4322, 0.1123, 0.5443], ["O", 0.5885, 0.1921, 0.5975], ["O", 0.0402, 0.1703, 0.8843], ["O", 0.8246, 0.953, 0.5821], ["O", 0.641, 0.9212, 0.6307], ["O", 0.7711, 0.4842, 0.7575], ["O", 0.7968, 0.1568, 0.643], ["Y", 0.2322, 0.1814, 0.8996], ["O", 0.615, 0.9676, 0.547], ["Y", 0.0506, 0.7149, 0.5654], ["Hf", 0.3477, 0.4823, 0.9092], ["O", 0.6961, 0.3618, 0.6825], ["O", 0.9632, 0.9276, 0.8743], ["Y", 0.8099, 0.5198, 0.5472], ["O", 0.9354, 0.7169, 0.7017], ["O", 0.1349, 0.5664, 0.7851], ["O", 0.2393, 0.3641, 0.8847], ["O", 0.1856, 0.1747, 0.5221], ["O", 0.6757, 0.6135, 0.6513], ["O", 0.5756, 0.209, 0.8337], ["Hf", 0.1568, 0.4512, 0.83], ["Hf", 0.1614, 0.1311, 0.6712], ["O", 0.6267, 0.5889, 0.9708], ["O", 0.622, 0.3041, 0.9084], ["O", 0.2342, 0.3477, 0.791], ["O", 0.6214, 0.4337, 0.546], ["Hf", 0.8466, 0.3194, 0.6588], ["O", 0.4986, 0.6075, 0.7554], ["O", 0.6608, 0.2044, 0.5166], ["Y", 0.8772, 0.6072, 0.6508], ["Y", 0.9933, 0.9846, 0.6039], ["Y", 0.6883, 0.0341, 0.8193], ["O", 0.3731, 0.0805, 0.772], ["O", 0.2305, 0.6863, 0.5406], ["O", 0.4475, 0.5911, 0.5496]]}, "definitions": "The barrier for holes is the channel's valence edge less the insulator's, and that for electrons is the insulator's conduction edge less the channel's. By our own rule, the glass's valence edge passes over one filled level for every 20 anions, which in oxides usually puts it 0.2 to 0.7 eV under the highest, and with nitrogen can put it further. Its conduction edge passes over up to as many empty levels that are spread over fewer than ten atoms.", "run_times": ["r²SCAN and HSE06 on the channel's crystal in our DFT code (8 atoms): 28 s on 16 vCPUs (AMD EPYC).", "melt, quench and vibrations of the glass with PET-MAD, 6 runs (99 atoms): 831 to 927 s each on 4 vCPUs (Intel Xeon).", "r²SCAN relaxation of the glass in our DFT code, 6 runs (99 atoms): 112 to 301 s each on 16 vCPUs (AMD EPYC, Intel Xeon).", "levels of the glass in our DFT code, once with HSE06 and twice with dielectric-dependent PBE0, 6 runs (99 atoms): 342 to 863 s each on 16 vCPUs (AMD EPYC, Intel Xeon).", "melt and quench of the insulator on the channel with PET-MAD, 10 runs (232 atoms): 573 to 1,317 s each on 16 vCPUs (AMD EPYC, Intel Xeon).", "r²SCAN relaxation of the stack in our DFT code, 10 runs (232 atoms): 196 to 885 s each on 16 vCPUs (AMD EPYC, Intel Xeon)."]}